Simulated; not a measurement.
{"formula": "UO2(H2PO2)2·H2O", "space_group": "P2_1/c", "property": "electric field gradients and quadrupole couplings", "method": {"name": "r²SCAN+rVV10", "program": "dft", "known_error": "In our tests on 74 crystals, 83 quadrupole couplings of various elements lay typically 10% from the measured ones, and within 25% four times in five, though small ones can be far off."}, "notes": ["The gradients are for atoms at rest. Vzz is the tensor's principal value of largest size. A coupling is the size of eQVzz/h, for the isotope's tabulated quadrupole moment Q (Stone, IAEA, INDC(NDS)-0833, 2021). A site's number counts its element's sites in the structure's order. The gradients are calculated with harder PAW data than usual, which can change the gradients at elements other than U by about a tenth.", "Spin–orbit coupling is left out, which can move the gradients at and beside U. In our tests it moved some heavy elements' by next to nothing, and Bi's in Bi₂Se₃ by over half.", "Our tests had no ²H. Where water or a CH₃, NH₃ or NH₄ group turns, a measured coupling is an average, and can be far smaller.", "The remaining notes are on the crystal's structure and ground state.", "Where empty 5f levels set the gap, that in r²SCAN+rVV10 can be far narrower than a hybrid functional's, and we haven't tested it against measurement.", "With spin–orbit coupling a gap in r²SCAN+rVV10 is usually too narrow, so it needn't be nearer the real one than the gap without."], "caution": "The crystal's structure or ground state is in some doubt; see the notes after the results.", "structure": {"cell": {"a": 7.597, "b": 9.193, "c": 12.92, "beta": 123.81}, "sites": [["U", "4e", 0.2234, 0.2269, 0.4344], ["H", "4e", 0.1368, -0.0053, 0.2344], ["H", "4e", 0.1966, 0.7341, 0.909], ["H", "4e", 0.1753, 0.1438, 0.1881], ["H", "4e", 0.2675, 0.6431, 0.0881], ["H", "4e", 0.2942, 0.5885, 0.31], ["H", "4e", 0.4826, 0.01, 0.7419], ["P", "4e", 0.1091, 0.6507, 0.96], ["P", "4e", 0.4626, 0.0072, 0.8436], ["O", "4e", 0.0195, 0.6869, 0.6842], ["O", "4e", 0.0587, 0.0015, 0.4044], ["O", "4e", 0.0826, 0.2321, 0.5603], ["O", "4e", 0.2042, 0.0899, 0.2615], ["O", "4e", 0.3345, 0.0539, 0.0436], ["O", "4e", 0.4076, 0.1596, 0.8613], ["O", "4e", 0.4631, 0.1446, 0.5554]], "relaxed_in": "r²SCAN+rVV10", "starting_structure": "a calculated one from the Materials Project"}, "values": {"sites": {"U": {"Vzz_1e21_V_per_m2": 101, "asymmetry": 0.24, "Vzz_axis": "towards a neighbouring O"}, "H1": {"Vzz_1e21_V_per_m2": 3.57, "asymmetry": 0.13, "isotope": "2H", "quadrupole_coupling_size_MHz": 0.246, "highest_NQR_line_MHz": 0.193}, "H2": {"Vzz_1e21_V_per_m2": 1.63, "asymmetry": 0.01, "isotope": "2H", "quadrupole_coupling_size_MHz": 0.112, "highest_NQR_line_MHz": 0.085}, "H3": {"Vzz_1e21_V_per_m2": 3.34, "asymmetry": 0.11, "isotope": "2H", "quadrupole_coupling_size_MHz": 0.231, "highest_NQR_line_MHz": 0.18}, "H4": {"Vzz_1e21_V_per_m2": 1.61, "asymmetry": 0.01, "isotope": "2H", "quadrupole_coupling_size_MHz": 0.111, "highest_NQR_line_MHz": 0.084}, "H5": {"Vzz_1e21_V_per_m2": 1.55, "asymmetry": 0.02, "isotope": "2H", "quadrupole_coupling_size_MHz": 0.107, "highest_NQR_line_MHz": 0.081}, "H6": {"Vzz_1e21_V_per_m2": 1.52, "asymmetry": 0.03, "isotope": "2H", "quadrupole_coupling_size_MHz": 0.105, "highest_NQR_line_MHz": 0.08}, "P1": {"Vzz_1e21_V_per_m2": -2.53, "asymmetry": 0.47}, "P2": {"Vzz_1e21_V_per_m2": -2.26, "asymmetry": 0.38}, "O1": {"Vzz_1e21_V_per_m2": 1.11, "asymmetry": 0.07, "isotope": "17O", "quadrupole_coupling_size_MHz": 0.687, "highest_NQR_line_MHz": 0.206}, "O2": {"Vzz_1e21_V_per_m2": 8.32, "asymmetry": 0.18, "isotope": "17O", "quadrupole_coupling_size_MHz": 5.15, "highest_NQR_line_MHz": 1.53}, "O3": {"Vzz_1e21_V_per_m2": 8.07, "asymmetry": 0.26, "isotope": "17O", "quadrupole_coupling_size_MHz": 4.99, "highest_NQR_line_MHz": 1.48}, "O4": {"Vzz_1e21_V_per_m2": -13.6, "asymmetry": 0.71, "isotope": "17O", "quadrupole_coupling_size_MHz": 8.41, "highest_NQR_line_MHz": 2.34}, "O5": {"Vzz_1e21_V_per_m2": 8.07, "asymmetry": 0.16, "isotope": "17O", "quadrupole_coupling_size_MHz": 4.99, "highest_NQR_line_MHz": 1.49}, "O6": {"Vzz_1e21_V_per_m2": 8.32, "asymmetry": 0.04, "isotope": "17O", "quadrupole_coupling_size_MHz": 5.15, "highest_NQR_line_MHz": 1.54}, "O7": {"Vzz_1e21_V_per_m2": 0.61, "asymmetry": 0.26, "isotope": "17O", "quadrupole_coupling_size_MHz": 0.377, "highest_NQR_line_MHz": 0.112}}}, "ground_state": {"method": "r²SCAN+rVV10", "program": "dft", "energy_above_hull_meV_per_atom": 123, "magnetic_order": "none"}, "notes_on_the_results": {"notes": ["The remaining notes are on the crystal's structure and ground state.", "The ground state's band edges weren't searched for again with spin–orbit coupling, so its gap with that may be too wide."]}, "run_times": {"this_property": ["r²SCAN+rVV10 single point with electric field gradients (64 atoms, 48 k-points, 800 eV cutoff): 2.0 min on 16 vCPUs (AMD EPYC)."]}}